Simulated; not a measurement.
{"formula": "ZrPdCuAl", "space_group": "P-6m2", "property": "plasma frequency and Fermi velocity", "method": {"name": "r²SCAN", "program": "The DFT code and BoltzTraP2 26.3.1", "known_error": "In our tests on 28 metals, its plasma frequencies missed the measured ones by 13% in the median and were mostly too high, most of all in the magnets Fe and FeSn, at 1.7 and 2.6 times the measured."}, "notes": ["BoltzTraP2 interpolated the bands from 312 irreducible k-points. The sums over the Fermi surface are at 300 K, without spin–orbit coupling. The plasma frequency is Drude's, unscreened. All electrons are taken to have one mean free path λ, which isn't calculated. Correlations that make electrons heavier are left out."], "values": {"plasma_frequency_eV": 3.53, "rms_fermi_velocity_1e5_m_per_s": 3.46, "resistivity_times_mean_free_path_1e-16_ohm_m2": 15.5, "lowest_plasma_frequency_eV": 2.44, "highest_plasma_frequency_eV": 3.96, "resistivity_times_mean_free_path_along_best_axis_1e-16_ohm_m2": 13.3, "resistivity_times_mean_free_path_along_worst_axis_1e-16_ohm_m2": 23.2}, "structure": {"cell": {"a": 4.252, "c": 8.306}, "sites": [["Zr", "1a", 0, 0, 0], ["Zr", "1d", "1/3", "2/3", 0.5], ["Pd", "2g", 0, 0, 0.33], ["Cu", "2h", "1/3", "2/3", 0.1595], ["Al", "2i", "2/3", "1/3", 0.2334]], "relaxed_in": "r²SCAN", "starting_structure": "a calculated one from the Open Quantum Materials Database"}, "ground_state": {"method": "r²SCAN", "program": "dft", "energy_above_hull_meV_per_atom": 22, "magnetic_order": "none"}, "notes_on_the_results": {"notes": ["The plasma frequency is 3.96 eV in the ab plane and 2.44 along c, with a root mean square of 3.53. On their own k-mesh, these sums have 0.64 states per eV and atom at the Fermi level.", "The resistivity times λ is 13.3 × 10⁻¹⁶ Ω m² in the ab plane and 23.2 along c, with a harmonic mean of 15.5."]}, "run_times": {"this_property": ["r²SCAN single point with band energies, 2 runs (8 atoms, 405 k-points): 16 s (bands at 64 k-points) and 23 s (bands at 150 k-points) on 4 vCPUs (AMD EPYC).", "r²SCAN single point with band energies, 3 runs (8 atoms, 405 k-points): from 13 s (bands at 312 k-points) to 18 s (bands at 320 k-points) on 16 vCPUs (AMD EPYC), summing to 47 s.", "BoltzTraP2, band interpolation and Boltzmann transport, 3 runs (8 atoms, 6 bands): from 4 s (64 irreducible k-points) to 5 s (312 irreducible k-points) on 4 vCPUs (Intel Xeon), summing to 13 s.", "Together these used 16 vCPU-minutes."]}}